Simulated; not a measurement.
{"formula": "Ni20Ga3B6", "space_group": "Fm-3m", "property": "dilute substitutional solute", "of": {"solute": "Hf"}, "method": {"name": "r²SCAN supercell, relaxed in a fixed cell and corrected for its strain", "program": "dft", "known_error": "In pure non-magnetic metals, plain r²SCAN missed 22 measured heats of solution by 0.13 eV on average and up to 0.5, 32 changes of volume by 0.6 Å³ and up to 3.8, with transition metals' the worst, and 18 bindings with a vacancy by 0.07 eV and up to 0.2, and all three heats at saturation were 0.3 to 0.7 eV too high; no compound was checked."}, "notes": ["One atom of Hf took the place of one of Ga or Ni or B in a supercell of 116 atoms that repeats every 10.4 Å, and the atoms were relaxed in the fixed cell. Each of five unlike sites was calculated.", "An element's sites are numbered in the order in which the structure lists them."], "values": {"replaces": "Ga", "site": ["Ga", "8c", 0.25, 0.25, 0.25], "heat_of_solution_from_its_element_eV": -2.21, "chemical_potential_of_the_replaced_atom_for_that_heat_from_its_element_eV": -1.01, "heat_of_solution_at_saturation_eV": 0.01, "change_of_volume_Å3_per_solute_atom": 4.6}, "structure": {"cell": {"a": 10.4}, "sites": [["Ni", "32f", 0.3822, 0.3822, 0.3822], ["Ni", "48h", 0, 0.1688, 0.1688], ["Ga", "4a", 0, 0, 0], ["Ga", "8c", 0.25, 0.25, 0.25], ["B", "24e", 0.2761, 0, 0]], "relaxed_in": "r²SCAN", "starting_structure": "a calculated one from the Materials Project"}, "ground_state": {"method": "r²SCAN", "program": "dft", "energy_above_hull_meV_per_atom": 0, "magnetic_order": "none"}, "notes_on_the_results": {"notes": ["Its heat of solution on Ga2 is −2.21 eV, counted from hcp Hf (space group P6_3/mmc), so dissolving it gives off heat. That is for the growth of the host that favours the solute most, with a chemical potential, counted from the element at 0 K, of −1.01 eV for Ga, in equilibrium with solid Ni₂₁Ga₂B₆ from the Materials Project and solid Ni₂B from the Materials Project. The heat would be −2.02 eV on Ga1, −0.06 eV on Ni2, 0.26 eV on Ni1 and 1.72 eV on B, in the growth that favours each. So those differences needn't be site preferences. The Hf prefers the site of Ga2 to that of Ni2 by 2.32 eV where the host is grown poorest in Ga or B, and the site of Ga2 to that of Ni2 by 1.64 eV where it is poorest in Ni. At saturation the heat on Ga2 is 0.01 eV, with chemical potentials, counted from the elements at 0 K, of −1.97 eV for Hf and −0.76 eV for Ga, in equilibrium with solid Hf₃Ni₂₀B₆ from the Materials Project. With little or no cost even then, it may dissolve far beyond the dilute limit, or form a compound that isn't listed.", "With the Hf on Ga2, relaxing moves the nearest atoms: 4 Ni by 0.10 Å outwards. The Hf stays on the site, and as nearest neighbours has 16 Ni at 2.48 to 2.86 Å. By the cell's stress and the host's bulk modulus, each atom of Hf would swell the crystal by 4.6 Å³, or 47% of a mean atom's volume. This state has no moments, and no run started with one on the solute.", "On Ga1 the Hf would change the volume by +5.5 Å³, and has 12 Ni at 2.55 Å and 6 B at 2.82 Å. On Ni2 it would change the volume by +11.2 Å³, and has 2 B at 2.34 Å, 9 Ni at 2.39 to 2.61 Å and 1 Ga at 2.71 Å. On Ni1 it would change the volume by +11.7 Å³, ends 0.60 Å off the site, and has 3 B at 2.46 Å, 9 Ni at 2.57 to 2.75 Å and 1 Ga at 2.63 Å. On B it would change the volume by +16.3 Å³, ends 1.13 Å off the site, and has 4 Ni at 2.34 Å and 4 B at 2.64 Å.", "No site between the atoms was calculated. Each cell was relaxed again after the Hf had been pushed 0.3 Å off its place, so that no symmetry could hold it. That gained no more than 0.02 eV. A lower form may still have been missed. Zero-point motion and the entropy of vibrations are left out."]}, "run_times": {"this_property": ["Choice of a supercell, 2 runs: 1 to 2 s each on 16 vCPUs (AMD EPYC).", "r²SCAN single point, 13 runs: from 11 s (29 atoms, 8×8×8 k-mesh) to 12 min (116 atoms, 128 k-points) on 16 vCPUs, summing to 40 min.", "r²SCAN relaxation in a fixed cell, 15 runs (116 atoms, 3×3×3 k-mesh): from 27 s (4 steps) to 13 min (5 steps) on 16 vCPUs, summing to 56 min.", "Together these used 26 vCPU-hours.", "Its runs, timed or not, include those on the perfect crystal, but not any shared ones behind its elements' energies and its competing phases."]}}